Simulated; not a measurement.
{"formula": "AuHf4N2S", "space_group": "P-6m2", "property": "orbital make-up of the electronic states", "method": {"name": "r²SCAN, with Löwdin's projections of the states", "program": "our DFT code", "known_error": "In our tests on 61 crystals, our DFT code and VASP agreed within 0.05 eV on a centre and 1 point on a share nine times in ten, but another choice of orbitals often changes a share by 10 to 60% of itself, and typically moves a centre by 0.1 eV, or by 0.3 for an early metal's d and 0.7 for a metal's p."}, "notes": ["Our DFT code projects the states on free atoms' orbitals, made orthogonal by Löwdin's method, and our own script averages over energy, so counts and shares are approximate.", "A shell's centre is the mean energy of the middle 80% of its filled states, over all its element's atoms, and its marks are the means around their 10% and 90% points. Its count includes its share of the bonds, so a formally empty shell has one too.", "What a shell has below the lowest energy that is counted, as in the 2s bands of N, O and F, is left out, so its count can be short.", "Energies are from the Fermi level, and states are counted down to −12 eV. A shell may have gaps between its marks, so its centre is a mean and needn't be a level. Weight in a distant band can pull a mark far out, and the centre too.", "Densities of states are of both spins, and are converged to about 5%, except beside narrow peaks and in dips. Those at the Fermi level are averaged over about 0.1 eV, so beside a steep edge they take in its tail.", "The rest of the states lies in shells that aren't named, such as most elements' outer s, or in no orbital, as between the atoms. Most metals' empty p shells aren't projected on, so their neighbours' counts and shares take in part of that weight.", "These states are calculated without spin–orbit coupling, which would split Au 5d and Hf 5d."], "values": {"filled_shells": {"Au 5d": {"electrons_per_atom": 9.5, "centre_eV": -4.89, "lower_mark_eV": -5.8, "upper_mark_eV": -3.4}, "Hf 5d": {"electrons_per_atom": 2.7, "centre_eV": -3.6, "lower_mark_eV": -7.1, "upper_mark_eV": -0.5}, "N 2p": {"electrons_per_atom": 4.1, "centre_eV": -5.95, "lower_mark_eV": -7.4, "upper_mark_eV": -4.5}, "S 3p": {"electrons_per_atom": 4.5, "centre_eV": -6.02, "lower_mark_eV": -8.1, "upper_mark_eV": -3.9}}, "states_at_the_fermi_level_per_eV_per_atom": 0.31, "mean_states_per_eV_per_atom_in_ranges_from_the_fermi_level": {"−1.5 to 0 eV": 0.34, "−0.3 to 0 eV": 0.34, "0 to 0.3 eV": 0.3, "0 to 1.5 eV": 0.42}, "shares_at_the_fermi_level_percent": {"Hf 5d": 78, "N 2p": 5, "Au 5d": 4, "S 3p": 2, "the rest": 10}, "states_at_the_fermi_level_per_eV_per_atom_of_its_element": {"Au 5d": 0.11, "Hf 5d": 0.49, "N 2p": 0.063, "S 3p": 0.06}}, "structure": {"cell": {"a": 3.288, "c": 12.872}, "sites": [["Au", "1a", 0, 0, 0], ["Hf", "2g", 0, 0, 0.3599], ["Hf", "2h", "1/3", "2/3", 0.1699], ["N", "2i", "2/3", "1/3", 0.2625], ["S", "1d", "1/3", "2/3", 0.5]], "relaxed_in": "r²SCAN", "starting_structure": "a calculated one from the Open Quantum Materials Database"}, "ground_state": {"method": "r²SCAN", "program": "our DFT code", "energy_above_hull_meV_per_atom": 106, "magnetic_order": "none"}, "notes_on_the_results": {"notes": ["Within 1.5 eV of the Fermi level the density of states, per eV and atom and averaged over about 0.1 eV, is highest (0.65) at +1.45 eV. Within 1.5 eV of the Fermi level it is lowest (0.20) at −1.15 eV."]}, "run_times": {"this_property": ["Our DFT code, r²SCAN single point with density of states (8 atoms, 432 k-points, 2,645-point k-mesh for the density of states): 47 s on 4 vCPUs (AMD EPYC)."]}}